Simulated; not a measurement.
{"formula": "LaVOTe2", "space_group": "C2/m", "property": "magnetocrystalline anisotropy and orbital moments", "method": {"name": "r²SCAN with spin–orbit coupling, in the projected form, by second variation, summed by tetrahedra, without the spins' canting", "program": "dft", "known_error": "On 20 ferromagnetic metals in our tests, given their measured structures and orders, it had the measured easy direction for 16 and the anisotropy constant within a factor of two for 10, but another order can reverse its sign. r²SCAN has no unique form for spins that can tilt. On 60 random magnets with small cells, in the DFT code but with smearing, older PAW data and coarser k-meshes, the spin–orbit part in its multicollinear form, which we trust less, differed from the projected form's by a median of 21%, and had the other sign for 6."}, "notes": ["These values belong to the calculated collinear order, which may well not be the real one, and another order would have others.", "The anisotropy field is 2K/M, the magnetic hardness is √(K/μ₀M²), and the bound on the energy product is for a coercivity as large as that field.", "The anisotropy is for 0 K, and includes the dipolar energy. We haven't tested the orbital moments against measurements.", "An element's sites are numbered as they come in the structure.", "The remaining notes are on the crystal's structure and ground state.", "r²SCAN can give a metal moments that are too large, or that the real one lacks, and can choose the wrong order."], "caution": "The crystal's structure or ground state is in some doubt; see the notes after the results.", "values": {"anisotropy_constant_MJ_per_m3": 0.81, "anisotropy_energy_meV_per_magnetic_atom": 0.59, "easy_axis": "[1 0 0.06]", "hard_axis": "c", "direction_is_clear_of_the_k_point_error": true, "anisotropy_field_T": 9.3, "magnetic_hardness_parameter": 4.62, "bound_on_the_energy_product_kJ_per_m3": 10, "spin_magnetisation_T": 0.22, "orbital_moments_μB": {"spins along [1 0 0.06]": {"V1": -0.043, "V2": 0.005, "Te1": 0.009, "Te2": 0.015}, "spins along b": {"V1": -0.065, "V2": -0.03, "Te1": 0.007, "Te2": 0.022}}}, "structure": {"cell": {"a": 12.17, "b": 4.11, "c": 9.229, "beta": 92.24}, "sites": [["La", "4i", 0.2178, 0, 0.3317], ["V", "2a", 0, 0, 0], ["V", "2d", 0, 0.5, 0.5], ["O", "4i", 0.3374, 0, 0.5503], ["Te", "4i", 0.0563, 0, 0.7029], ["Te", "4i", 0.357, 0, 0.9461]], "relaxed_in": "r²SCAN", "starting_structure": "a calculated one, made by putting other elements into a structure from the Materials Project or the Crystallography Open Database and relaxing it with the learned potential PET-OMat"}, "ground_state": {"method": "r²SCAN", "program": "dft", "energy_above_hull_meV_per_atom": 58, "magnetic_order": "ferromagnetic", "kind_of_order_is_decided_in_this_method": false}, "notes_on_the_results": {"notes": ["Spin–orbit coupling is added to the collinear state by second variation. In r²SCAN the spin moments within atomic spheres are V1 2.17, V2 1.70, Te1 −0.06, Te2 −0.11 μB.", "The easiest direction is [1 0 0.06]. Spins along b cost 0.59 meV per magnetic atom more, and along c, the hardest, 1.08. The barrier between the first two is K = 0.81 MJ/m³, to within about 0.06 from the k-points and how they are summed.", "In meV per magnetic atom, the energy along b less that along [1 0 0.06] is made of +0.57 from spin–orbit coupling in second variation with smearing, +0.02 from removing the smearing and −0.01 from the dipolar fields between the atoms (without a sample's shape). Half the change in each element's spin–orbit energy is La +0.00, V −0.03, O +0.00, Te +0.56. That splits what two elements cause together equally between them, and would add up to the first part if second order were exact.", "Orbital moments are means over a site's atoms, projected on orthogonalised (Löwdin) atomic orbitals, in second variation, and positive where parallel to the atom's spin.", "The dipolar part is summed over the spin density of the run without spin–orbit coupling. It leaves out each atom's field on itself, taking an atom to be all the points that lie nearest to it.", "In its projected form, r²SCAN sees the spin density only along the direction that is being tested, so a tilt of the spins away from that direction has no exchange field. Symmetry lets the spins cant when they lie along some of these directions. The projected form leaves out the energy of that canting, which can exceed the whole anisotropy, and reverse its sign.", "The finest k-mesh has 4,374 points. The directions' energies are summed on it by tetrahedra, which have no smearing but converge more slowly with the k-mesh. The density, the spin and orbital moments and the elements' shares have a Gaussian smearing of 0.1 eV. The PAW data and the cutoff, of 594 eV, are the defaults of the DFT code.", "The remaining notes are on the crystal's structure and ground state.", "The magnetic order is undecided, since the lowest states are too close to rank with confidence."]}, "run_times": {"this_property": ["r²SCAN single point (10 atoms, 162 k-points, spin-polarised): 40 s on 8 vCPUs (Intel Xeon).", "NumPy and SciPy, dipolar sum over the spin density: 7 s on 8 vCPUs (Intel Xeon).", "r²SCAN single point with force-theorem magnetic anisotropy, continued from the converged state, 2 runs (10 atoms, 162 k-points, spin-polarised): 4.7 min (1,296-point k-mesh for the non-self-consistent bands) and 9.4 min (4,374-point k-mesh for the non-self-consistent bands) on 8 vCPUs (Intel Xeon).", "Together these used 2.0 vCPU-hours."]}}